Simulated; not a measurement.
{"formula": "CuAuAl", "space_group": "C2/m", "property": "Bader charges", "method": {"name": "r²SCAN, with Bader's analysis of the density", "program": "our DFT code", "known_error": "In our tests on over 100 crystals, our DFT code's and VASP's mean charges of an element differed by 0.01 e in the median, and by about 0.3 e at most, in perchlorates, where our DFT code's match a calculation with all the electrons."}, "notes": ["A Bader charge is not an oxidation state: in a salt it's usually smaller, and in an alloy it also counts how the atoms share the space.", "Our own script averages the atoms' charges, and gives any maximum of the density on a bond between two like atoms of a non-metal or metalloid to those atoms.", "Electrons between the atoms, as in an electride, count as an atom's unless the density has a maximum there.", "The values leave out spin–orbit coupling."], "caution": "The crystal's structure or ground state is in some doubt; see the notes after the results.", "structure": {"cell": {"a": 8.335, "b": 3.624, "c": 6.428, "beta": 105.52}, "sites": [["Cu", "4i", 0.1405, 0, 0.4346], ["Au", "4i", 0.4039, 0, 0.2651], ["Al", "4i", 0.3247, 0, 0.854]], "relaxed_in": "r²SCAN", "starting_structure": "a calculated one from the Alexandria database"}, "values": {"mean_charges_e": {"Cu": -0.03, "Au": -1.86, "Al": 1.89}, "mean_basin_volumes_Å3": {"Cu": 12.7, "Au": 26.8, "Al": 7.3}}, "ground_state": {"method": "r²SCAN", "program": "our DFT code", "energy_above_hull_meV_per_atom": 20, "magnetic_order": "none"}, "notes_on_the_results": {"notes": ["The remaining notes are on the crystal's structure and ground state.", "Another structure of this formula, one from Alexandria in space group I4mm, lies 6 meV per atom below the crystal."]}, "run_times": {"this_property": ["Our DFT code, r²SCAN single point with Bader charges (6 atoms, 972 k-points): 63 s on 4 vCPUs (Intel Xeon)."]}}